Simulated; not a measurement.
{"formula": "Ge", "crystal": "Ge", "space_group": "Fd-3m", "property": "how much a point defect lowers the lattice thermal conductivity", "of": {"defect": "H on Ge's site", "site": "8a (0.125, 0.125, 0.125)", "charge": -2, "unpaired_electrons": 1, "masses_amu": {"H": 1.0, "Ge": 72.6}, "1e20_per_cm3_as_percent_of_the_atoms": 0.23}, "method": {"programs": "VASP 6.6.1, with our own scripts for the relaxations and force constants", "steps": ["The defect's spin and starting structure were taken from a separate search of ours in VASP, among several structures. By that search's energies in r²SCAN, set against HSE06's band edges, this is its stable charge for Fermi levels from 0.43 to 0.66 eV above the valence-band top, in a gap of 0.76 eV.", "The aim was to relax it in r²SCAN in supercells of 64 and 216 sites, and in HSE06 and PBEsol in 64, in a uniform background charge, and to take its force constants from moving the nearby atoms by ±0.02 Å, for its scattering of phonons. The runs have a cutoff of 420 eV and one k-point, away from Γ, but for r²SCAN's relaxation in the small supercell, which has 4 symmetric ones."], "sites_in_the_supercells": {"small": 64, "large": 216}}, "no_result": "Relaxed in r²SCAN, in the small supercell with 4 symmetric k-points, its highest filled level reaches the lowest empty one of that spin. Its vibrations would then mix those levels, which force constants don't describe.", "structure": {"host": {"cell_in_Å": {"r²SCAN": {"a": 5.68}, "HSE06": {"a": 5.675}, "PBEsol": {"a": 5.701}}, "sites_in_r²SCAN": [["Ge", "8a", 0.125, 0.125, 0.125]], "origin_choice": 2, "starting_structure": "a measured one from the Crystallography Open Database"}}, "notes": ["VASP prints its BRMIX warning once in a charged cell's first, rough run, since that starts from neutral atoms' density. That one is harmless."], "run_times": ["r²SCAN relaxation in VASP (64 atoms): 685 s on 32 vCPUs (AMD EPYC)."]}